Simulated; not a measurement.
{"series": "Ions by the loss of X from SiMe2X2, in the gas", "what_changes": "the ligand X", "about": "These values are gathered from the members' own records, and the series may have further members that aren't given here. A pair of members is compared in the methods that have both. The methods disagree on it if two put it in opposite orders, each by more than any stated margin, and it's otherwise too close to tell if one is within that margin. Signs are counted likewise. A percentage is null where the mean size is within the margin. Agreement between methods doesn't show that they're right.", "quantities": [{"quantity": "the threshold at 0 K of dissociative attachment, with the electron on what is lost, in eV", "methods_and_checks": ["A threshold is the least energy that an electron has to bring for the parts at rest, with no barrier or resonance calculated, and a negative one means that the step gives out energy. Single points in PySCF, in a triple-zeta basis with diffuse functions (quadruple zeta for CCSD(T)), on ωB97X-D3(BJ) structures, with a shared spin–orbit shift and, unless the value is vertical, zero-point energy. A member may never have been made. Each ion has the lowest form that any start reached. Other isomers weren't searched for, and may lie lower. Thresholds of attachment aren't checked against measurements."], "members": [{"member": "e⁻ + SiH2Me2 → SiHMe2 + H⁻ (X = H)", "ωB97M-V": 3.25, "PBE0-D3(BJ)": 3.18, "r²SCAN-D4": 3.1, "B2GP-PLYP-D3(BJ)": 3.38, "CCSD(T)": 3.26}, {"member": "e⁻ + SiMe2F2 → SiMe2F + F⁻ (X = F)", "ωB97M-V": 3.72, "PBE0-D3(BJ)": 3.53, "r²SCAN-D4": 3.57, "B2GP-PLYP-D3(BJ)": 3.6, "CCSD(T)": 3.71}, {"member": "e⁻ + SiMe2Cl2 → SiMe2Cl + Cl⁻ (X = Cl)", "ωB97M-V": 1.44, "PBE0-D3(BJ)": 1.31, "r²SCAN-D4": 1.25, "B2GP-PLYP-D3(BJ)": 1.36, "CCSD(T)": 1.41}, {"member": "e⁻ + SiMe2Br2 → SiMe2Br + Br⁻ (X = Br)", "ωB97M-V": 0.93, "PBE0-D3(BJ)": 0.81, "r²SCAN-D4": 0.74, "B2GP-PLYP-D3(BJ)": 0.87, "CCSD(T)": 0.87}, {"member": "e⁻ + SiMe2I2 → SiMe2I + I⁻ (X = I)", "ωB97M-V": 0.37, "PBE0-D3(BJ)": 0.29, "r²SCAN-D4": 0.17, "B2GP-PLYP-D3(BJ)": 0.37, "CCSD(T)": 0.3}, {"member": "e⁻ + SiMe2(NH2)2 → SiMe2(NH2) + NH2⁻ (X = NH2, amido)", "ωB97M-V": 4.08, "PBE0-D3(BJ)": 3.93, "r²SCAN-D4": 3.84, "B2GP-PLYP-D3(BJ)": 3.97, "CCSD(T)": 3.97}, {"member": "e⁻ + SiMe2(NMe2)2 → SiMe2(NMe2) + NMe2⁻ (X = NMe2, dimethylamido)", "ωB97M-V": 3.7, "PBE0-D3(BJ)": 3.48, "r²SCAN-D4": 3.32, "B2GP-PLYP-D3(BJ)": 3.62, "CCSD(T)": 3.65}, {"member": "e⁻ + SiMe2(OH)2 → SiMe2(OH) + OH⁻ (X = OH, hydroxo)", "ωB97M-V": 4.09, "PBE0-D3(BJ)": 3.92, "r²SCAN-D4": 3.89, "B2GP-PLYP-D3(BJ)": 3.95, "CCSD(T)": 4.0}, {"member": "e⁻ + SiMe2(OMe)2 → SiMe2(OMe) + OCH3⁻ (X = OMe, methoxo)", "ωB97M-V": 3.76, "PBE0-D3(BJ)": 3.5, "r²SCAN-D4": 3.46, "B2GP-PLYP-D3(BJ)": 3.68, "CCSD(T)": 3.73}, {"member": "e⁻ + SiMe2(OEt)2 → SiMe2(OEt) + OEt⁻ (X = OEt, ethoxo)", "ωB97M-V": 3.65, "PBE0-D3(BJ)": 3.39, "r²SCAN-D4": 3.32, "B2GP-PLYP-D3(BJ)": 3.55, "CCSD(T)": 3.61}], "agreement": {"margin": 0.05, "all methods": {"on_each_member's_sign": {"agree": 10, "disagree": 0}, "on_each_pair's_order": {"agree": 39, "disagree": 1, "too_close_to_tell": 5}}, "PBE0-D3(BJ) against ωB97M-V": {"on_each_member's_sign": {"agree": 10, "disagree": 0}, "on_each_pair's_order": {"agree": 40, "disagree": 0, "too_close_to_tell": 5}, "mean_difference": -0.165, "mean_absolute_difference_as_percent_of_the_mean_size": 5.7, "mean_absolute_difference_in_changes_between_members_as_percent_of_their_mean_size": 5.4}, "r²SCAN-D4 against ωB97M-V": {"on_each_member's_sign": {"agree": 10, "disagree": 0}, "on_each_pair's_order": {"agree": 41, "disagree": 0, "too_close_to_tell": 4}, "mean_difference": -0.233, "mean_absolute_difference_as_percent_of_the_mean_size": 8.0, "mean_absolute_difference_in_changes_between_members_as_percent_of_their_mean_size": 5.9}, "B2GP-PLYP-D3(BJ) against ωB97M-V": {"on_each_member's_sign": {"agree": 10, "disagree": 0}, "on_each_pair's_order": {"agree": 40, "disagree": 0, "too_close_to_tell": 5}, "mean_difference": -0.064, "mean_absolute_difference_as_percent_of_the_mean_size": 3.1, "mean_absolute_difference_in_changes_between_members_as_percent_of_their_mean_size": 5.2}, "CCSD(T) against ωB97M-V": {"on_each_member's_sign": {"agree": 10, "disagree": 0}, "on_each_pair's_order": {"agree": 41, "disagree": 0, "too_close_to_tell": 4}, "mean_difference": -0.048, "mean_absolute_difference_as_percent_of_the_mean_size": 1.7, "mean_absolute_difference_in_changes_between_members_as_percent_of_their_mean_size": 2.8}}}, {"quantity": "the threshold at 0 K of dissociative ionisation, in eV", "methods_and_checks": ["A threshold is the least energy that an electron has to bring for the parts at rest, with no barrier or resonance calculated, and a negative one means that the step gives out energy. Single points in PySCF, in a triple-zeta basis with diffuse functions (quadruple zeta for CCSD(T)), on ωB97X-D3(BJ) structures, with a shared spin–orbit shift and, unless the value is vertical, zero-point energy. A member may never have been made. Each ion has the lowest form that any start reached. Other isomers weren't searched for, and may lie lower. The check that follows covers only the members that are marked as within it. On 16 measured thresholds of dissociative ionisation (of halomethanes, three hydrides and three carbonyls), ωB97M-V is off by a mean of 0.25 eV (2.1%), which passes the limit of 3% that was set beforehand, as do its trends."], "members": [{"member": "e⁻ + SiH2Me2 → SiHMe2⁺ + H + 2 e⁻ (X = H)", "ωB97M-V": 10.57, "PBE0-D3(BJ)": 10.53, "r²SCAN-D4": 10.61, "B2GP-PLYP-D3(BJ)": 10.55, "CCSD(T)": 10.73}, {"member": "e⁻ + SiMe2F2 → SiMe2F⁺ + F + 2 e⁻ (X = F)", "ωB97M-V": 13.65, "PBE0-D3(BJ)": 13.55, "r²SCAN-D4": 13.7, "B2GP-PLYP-D3(BJ)": 13.67, "CCSD(T)": 13.83}, {"member": "e⁻ + SiMe2Cl2 → SiMe2Cl⁺ + Cl + 2 e⁻ (X = Cl)", "ωB97M-V": 11.59, "PBE0-D3(BJ)": 11.58, "r²SCAN-D4": 11.63, "B2GP-PLYP-D3(BJ)": 11.54, "CCSD(T)": 11.66}, {"member": "e⁻ + SiMe2Br2 → SiMe2Br⁺ + Br + 2 e⁻ (X = Br)", "ωB97M-V": 10.72, "PBE0-D3(BJ)": 10.8, "r²SCAN-D4": 10.84, "B2GP-PLYP-D3(BJ)": 10.75, "CCSD(T)": 10.84}, {"member": "e⁻ + SiMe2I2 → SiMe2I⁺ + I + 2 e⁻ (X = I)", "ωB97M-V": 9.81, "PBE0-D3(BJ)": 9.93, "r²SCAN-D4": 9.89, "B2GP-PLYP-D3(BJ)": 9.86, "CCSD(T)": 9.88}, {"member": "e⁻ + SiMe2(NH2)2 → SiMe2(NH2)⁺ + NH2 + 2 e⁻ (X = NH2, amido)", "ωB97M-V": 10.3, "PBE0-D3(BJ)": 10.21, "r²SCAN-D4": 10.15, "B2GP-PLYP-D3(BJ)": 10.26, "CCSD(T)": 10.4}, {"member": "e⁻ + SiMe2(NMe2)2 → SiMe2(NMe2)⁺ + NMe2 + 2 e⁻ (X = NMe2, dimethylamido)", "ωB97M-V": 9.48, "PBE0-D3(BJ)": 9.36, "r²SCAN-D4": 9.24, "B2GP-PLYP-D3(BJ)": 9.45, "CCSD(T)": 9.59}, {"member": "e⁻ + SiMe2(OH)2 → SiMe2(OH)⁺ + OH + 2 e⁻ (X = OH, hydroxo)", "ωB97M-V": 11.81, "PBE0-D3(BJ)": 11.71, "r²SCAN-D4": 11.76, "B2GP-PLYP-D3(BJ)": 11.81, "CCSD(T)": 11.98}, {"member": "e⁻ + SiMe2(OMe)2 → SiMe2(OMe)⁺ + OCH3 + 2 e⁻ (X = OMe, methoxo)", "ωB97M-V": 11.05, "PBE0-D3(BJ)": 10.91, "r²SCAN-D4": 10.92, "B2GP-PLYP-D3(BJ)": 11.09, "CCSD(T)": 11.27}, {"member": "e⁻ + SiMe2(OEt)2 → SiMe2(OEt)⁺ + OEt + 2 e⁻ (X = OEt, ethoxo)", "note": "OEt keeps 1 imaginary mode, of up to 64i cm⁻¹, which pushing the atoms that way didn't remove.", "ωB97M-V": 10.95, "PBE0-D3(BJ)": 10.79, "r²SCAN-D4": 10.8, "B2GP-PLYP-D3(BJ)": 10.99, "CCSD(T)": 11.18}], "agreement": {"margin": 0.05, "all methods": {"on_each_member's_sign": {"agree": 10, "disagree": 0}, "on_each_pair's_order": {"agree": 44, "disagree": 0, "too_close_to_tell": 1}}, "PBE0-D3(BJ) against ωB97M-V": {"on_each_member's_sign": {"agree": 10, "disagree": 0}, "on_each_pair's_order": {"agree": 44, "disagree": 0, "too_close_to_tell": 1}, "mean_difference": -0.056, "mean_absolute_difference_as_percent_of_the_mean_size": 0.9, "mean_absolute_difference_in_changes_between_members_as_percent_of_their_mean_size": 8.0}, "r²SCAN-D4 against ωB97M-V": {"on_each_member's_sign": {"agree": 10, "disagree": 0}, "on_each_pair's_order": {"agree": 44, "disagree": 0, "too_close_to_tell": 1}, "mean_difference": -0.039, "mean_absolute_difference_as_percent_of_the_mean_size": 1.0, "mean_absolute_difference_in_changes_between_members_as_percent_of_their_mean_size": 10.8}, "B2GP-PLYP-D3(BJ) against ωB97M-V": {"on_each_member's_sign": {"agree": 10, "disagree": 0}, "on_each_pair's_order": {"agree": 45, "disagree": 0}, "mean_difference": 0.004, "mean_absolute_difference_as_percent_of_the_mean_size": 0.3, "mean_absolute_difference_in_changes_between_members_as_percent_of_their_mean_size": 3.3}, "CCSD(T) against ωB97M-V": {"on_each_member's_sign": {"agree": 10, "disagree": 0}, "on_each_pair's_order": {"agree": 45, "disagree": 0}, "mean_difference": 0.143, "mean_absolute_difference_as_percent_of_the_mean_size": 1.3, "mean_absolute_difference_in_changes_between_members_as_percent_of_their_mean_size": 5.2}}}, {"quantity": "the threshold at 0 K of dissociative attachment, with the electron on what remains, in eV", "methods_and_checks": ["A threshold is the least energy that an electron has to bring for the parts at rest, with no barrier or resonance calculated, and a negative one means that the step gives out energy. Single points in PySCF, in a triple-zeta basis with diffuse functions (quadruple zeta for CCSD(T)), on ωB97X-D3(BJ) structures, with a shared spin–orbit shift and, unless the value is vertical, zero-point energy. A member may never have been made. Each ion has the lowest form that any start reached. Other isomers weren't searched for, and may lie lower. Thresholds of attachment aren't checked against measurements."], "members": [{"member": "e⁻ + SiH2Me2 → SiHMe2⁻ + H (X = H)", "ωB97M-V": 3.01, "PBE0-D3(BJ)": 2.95, "r²SCAN-D4": 3.0, "B2GP-PLYP-D3(BJ)": 3.06, "CCSD(T)": 3.0}, {"member": "e⁻ + SiMe2F2 → SiMe2F⁻ + F (X = F)", "ωB97M-V": 5.82, "PBE0-D3(BJ)": 5.74, "r²SCAN-D4": 5.91, "B2GP-PLYP-D3(BJ)": 5.9, "CCSD(T)": 5.87}, {"member": "e⁻ + SiMe2Cl2 → SiMe2Cl⁻ + Cl (X = Cl)", "ωB97M-V": 3.43, "PBE0-D3(BJ)": 3.46, "r²SCAN-D4": 3.52, "B2GP-PLYP-D3(BJ)": 3.44, "CCSD(T)": 3.37}, {"member": "e⁻ + SiMe2Br2 → SiMe2Br⁻ + Br (X = Br)", "ωB97M-V": 2.43, "PBE0-D3(BJ)": 2.57, "r²SCAN-D4": 2.62, "B2GP-PLYP-D3(BJ)": 2.53, "CCSD(T)": 2.42}, {"member": "e⁻ + SiMe2I2 → SiMe2I⁻ + I (X = I)", "ωB97M-V": 1.39, "PBE0-D3(BJ)": 1.6, "r²SCAN-D4": 1.57, "B2GP-PLYP-D3(BJ)": 1.55, "CCSD(T)": 1.37}, {"member": "e⁻ + SiMe2(NH2)2 → SiMe2(NH2)⁻ + NH2 (X = NH2, amido)", "ωB97M-V": 3.92, "PBE0-D3(BJ)": 3.85, "r²SCAN-D4": 3.8, "B2GP-PLYP-D3(BJ)": 3.94, "CCSD(T)": 3.87}, {"member": "e⁻ + SiMe2(NMe2)2 → SiMe2(NMe2)⁻ + NMe2 (X = NMe2, dimethylamido)", "ωB97M-V": 3.26, "PBE0-D3(BJ)": 3.18, "r²SCAN-D4": 3.06, "B2GP-PLYP-D3(BJ)": 3.34, "CCSD(T)": 3.27}, {"member": "e⁻ + SiMe2(OH)2 → SiMe2(OH)⁻ + OH (X = OH, hydroxo)", "ωB97M-V": 4.79, "PBE0-D3(BJ)": 4.71, "r²SCAN-D4": 4.77, "B2GP-PLYP-D3(BJ)": 4.85, "CCSD(T)": 4.8}, {"member": "e⁻ + SiMe2(OMe)2 → SiMe2(OMe)⁻ + OCH3 (X = OMe, methoxo)", "ωB97M-V": 4.19, "PBE0-D3(BJ)": 4.05, "r²SCAN-D4": 4.06, "B2GP-PLYP-D3(BJ)": 4.32, "CCSD(T)": 4.27}, {"member": "e⁻ + SiMe2(OEt)2 → SiMe2(OEt)⁻ + OEt (X = OEt, ethoxo)", "note": "OEt keeps 1 imaginary mode, of up to 64i cm⁻¹, which pushing the atoms that way didn't remove.", "ωB97M-V": 4.16, "PBE0-D3(BJ)": 4.02, "r²SCAN-D4": 4.02, "B2GP-PLYP-D3(BJ)": 4.29, "CCSD(T)": 4.25}], "agreement": {"margin": 0.05, "all methods": {"on_each_member's_sign": {"agree": 10, "disagree": 0}, "on_each_pair's_order": {"agree": 44, "disagree": 0, "too_close_to_tell": 1}}, "PBE0-D3(BJ) against ωB97M-V": {"on_each_member's_sign": {"agree": 10, "disagree": 0}, "on_each_pair's_order": {"agree": 44, "disagree": 0, "too_close_to_tell": 1}, "mean_difference": -0.027, "mean_absolute_difference_as_percent_of_the_mean_size": 2.8, "mean_absolute_difference_in_changes_between_members_as_percent_of_their_mean_size": 8.8}, "r²SCAN-D4 against ωB97M-V": {"on_each_member's_sign": {"agree": 10, "disagree": 0}, "on_each_pair's_order": {"agree": 44, "disagree": 0, "too_close_to_tell": 1}, "mean_difference": -0.007, "mean_absolute_difference_as_percent_of_the_mean_size": 3.2, "mean_absolute_difference_in_changes_between_members_as_percent_of_their_mean_size": 11.4}, "B2GP-PLYP-D3(BJ) against ωB97M-V": {"on_each_member's_sign": {"agree": 10, "disagree": 0}, "on_each_pair's_order": {"agree": 44, "disagree": 0, "too_close_to_tell": 1}, "mean_difference": 0.082, "mean_absolute_difference_as_percent_of_the_mean_size": 2.3, "mean_absolute_difference_in_changes_between_members_as_percent_of_their_mean_size": 4.0}, "CCSD(T) against ωB97M-V": {"on_each_member's_sign": {"agree": 10, "disagree": 0}, "on_each_pair's_order": {"agree": 44, "disagree": 0, "too_close_to_tell": 1}, "mean_difference": 0.009, "mean_absolute_difference_as_percent_of_the_mean_size": 1.1, "mean_absolute_difference_in_changes_between_members_as_percent_of_their_mean_size": 4.1}}}]}